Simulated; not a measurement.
{"formula": "NaLiHfCl6", "space_group": "P-31c", "property": "relaxed structure and formation energy", "method": {"name": "r²SCAN+rVV10", "program": "dft"}, "notes": ["A learned potential took the relaxation's first steps, and DFT finished it. No distortion of lower symmetry was looked for, except any that an order of spins or orbitals brings, so the crystal may be unstable against one.", "The values with spin–orbit coupling rest on a further run, with no atom moved. All the others leave it out.", "The hull is built from a list of measured and predicted phases of these elements, in the same method. Most of those were relaxed by a learned potential and then loosely by DFT, which in a few left the potential's cell as it was.", "In our tests the cohesive energies of 22 transition metals missed by 0.4 eV per atom on average, and a compound carries its elements' errors in proportion.", "The formation energy is relative to bcc Na, bcc Li, hcp Hf and Cl₂ molecules.", "Our list of phases has no other structure of this formula, so none was compared.", "The gap of a halide in r²SCAN+rVV10 is typically 25 to 35% too narrow, by our tests."], "values": {"formation_energy_eV_per_atom": -2.192, "energy_above_hull_meV_per_atom": 0, "cohesive_energy_eV_per_atom": 4.12, "band_gap_eV": 4.59, "gap_is_direct": false, "least_direct_gap_eV": 4.61, "density_g_per_cm3": 3.3, "volume_Å3_per_atom": 23.57, "magnetic_order": "none", "formation_energy_with_spin_orbit_eV_per_atom": -2.19, "band_gap_with_spin_orbit_eV": 4.53, "least_direct_gap_with_spin_orbit_eV": 4.56, "dimensions_of_bonding": 3, "is_polar": false, "nearest_neighbours_Å": {"Hf–Cl": 2.45, "Li–Cl": 2.53, "Na–Cl": 2.78}, "neighbours": {"Na": "6 Cl at 2.78 Å [NaCl₆ octahedron]", "Li": "6 Cl at 2.53 Å [LiCl₆ octahedron, angles 83 to 93°]", "Hf": "6 Cl at 2.45 Å [HfCl₆ octahedron, angles 86 to 93°]", "Cl": "1 Hf at 2.45 Å, 1 Li at 2.53 Å and 1 Na at 2.78 Å"}, "shortest_distances_of_other_pairs_Å": {"Li–Hf": 3.69}, "lowest_mixture_of_other_formulas": [{"formula": "Li2HfCl6", "space_group": "P-31c", "share_of_atoms": 0.5, "formation_energy_eV_per_atom": -2.18, "structure_is_by_analogy": true}, {"formula": "Na2HfCl6", "space_group": "P2_1/c", "share_of_atoms": 0.5, "formation_energy_eV_per_atom": -2.196, "structure_is_from": "OQMD"}], "energy_above_that_mixture_meV_per_atom": -3}, "structure": {"cell": {"a": 6.391, "c": 11.994}, "sites": [["Na", "2b", 0, 0, 0], ["Li", "2c", "1/3", "2/3", 0.25], ["Hf", "2d", "2/3", "1/3", 0.25], ["Cl", "12i", 0.0099, 0.3615, 0.6328]], "relaxed_in": "r²SCAN+rVV10", "before_relaxation": {"source": "a calculated one from the Alexandria database", "space_group": "P-31c", "cell": {"a": 6.524, "c": 12.45}, "sites": [["Na", "2b", 0, 0, 0], ["Li", "2c", "1/3", "2/3", 0.25], ["Hf", "2d", "2/3", "1/3", 0.25], ["Cl", "12i", 0.0146, 0.3669, 0.6366]]}}, "notes_on_the_results": {"notes": ["Through its 6 Cl, Na shares corners with 6 Li and 6 Hf. Through its 6 Cl, Li shares edges with 3 Hf, and corners with 6 Na. Through its 6 Cl, Hf shares edges with 3 Li, and corners with 6 Na.", "The relaxed crystal is itself among the listed phases, one from Alexandria.", "No moments survive from a start with parallel spins.", "The band gap is indirect, from a point near k = (0.19, 0, 0) to a point near k = (0.48, 0.04, 0.22). The least direct gap lies at M. Here k is in the reciprocal axes of the conventional cell."], "on_the_method": {"known_error": "On compounds with a large volume per atom in our tests, it missed measured formation enthalpies by 0.06 eV per atom and volumes by 1.7% on average. Its competing phases and elements may have used any of our builds. Put on one zero, their energies agreed within 0.13 meV per atom in nine of ten, but about one magnetic run in fifty ended in another state."}}, "run_times": {"relaxation_and_ground_state": ["The learned potential PET-MAD, first guess at the structure, which DFT may not use (18 atoms): 14 s on 4 vCPUs (AMD EPYC).", "r²SCAN+rVV10 single point, 2 runs (18 atoms): 11 s (18 k-points) and 16 s (32 k-points, spin-polarised) on 4 vCPUs (AMD EPYC).", "r²SCAN+rVV10 single point (18 atoms, 144 k-points): 7 s on 16 vCPUs (AMD EPYC).", "r²SCAN+rVV10 relaxation (18 atoms, 32 k-points, 6 steps): 9 s on 16 vCPUs (AMD EPYC).", "r²SCAN+rVV10 single point with band energies, 3 runs (18 atoms, 32 k-points): from 9 s (bands at 39 k-points) to 13 s (bands at 42 k-points) on 16 vCPUs (AMD EPYC), summing to 31 s.", "r²SCAN+rVV10+SOC single point with band energies (18 atoms, 18 k-points, bands at 10 k-points): 8 s on 16 vCPUs (AMD EPYC).", "Together these used 17 vCPU-minutes."]}}